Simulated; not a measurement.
{"step": "Al(CH3)Cl2* → Al(CH3)Cl* + Cl*", "face": "η₂-CuAl(001)", "about": "Part of a network of reactions for the thermal atomic layer deposition of CuAl on itself. The slab was cut from the crystal at rev-vdW-DF2's lattice (a = 12.064, b = 4.085, c = 6.914 Å), and is 11.3 Å thick, with its lowest 70% of atoms held and Al and Cu outermost. That cell is monoclinic, with β = 124.9°. In rev-vdW-DF2 it had the lowest surface energy of 43 endings of 6 low-index faces that aren't polar, each in its smallest cell, at chemical potentials midway between those of the film's equilibria with its two neighbouring solids. In rev-vdW-DF2's tests of this slab with Cl, CO and an adatom, a finer k-mesh than the energies' moved an energy of adsorption by up to 0.02 eV (1.6%), a wider cell (where the site was the same) by 0.01 eV (1.1%), and more held layers by 0.05 eV (3.6%), where the percentages are of those energies' mean size. The film is taken to be this form of the crystal, though it may grow in another, or be amorphous.", "method": "Plane-wave PAW DFT in our DFT code. rev-vdW-DF2 made the structures and vibrations, from starts that learned potentials proposed, and r²SCAN+rVV10, optB88-vdW and RPBE are single points on those structures. optB88-vdW is close kin to rev-vdW-DF2, so their agreement shows little, and RPBE has no dispersion, so it binds large fragments too weakly. A star marks what is adsorbed. Each fragment is alone in its cell on a clean face, where a film that grows is crowded and rough. Energies are electronic, with no zero-point energy unless they say so. The slab is Al60Cu55, with its lowest 80 atoms held, in a cell of 1.23 nm² by 30 Å, with a dipole correction. Its k-mesh is 2×2 shifted for structures and 3×3 shifted for energies, which are extrapolated from a Gaussian smearing of 0.2 eV. Each energy had a search for lower electronic states. rev-vdW-DF2's also tested for a magnet, and the other methods have spin only where it found one. Wavenumbers are with the slab held still, so by the reduced mass the stretch of a bond to one of its atoms is too low, by up to about half where that atom is much the lighter. Reactants and products are each at their lowest found, and apart, from runs that aren't among those timed here. Free molecules and solids were relaxed in rev-vdW-DF2 too, in cells and meshes of their own, and each method has one cutoff for them and the slab. Atoms count as bonded within 1.22 times the sum of their covalent radii plus 0.1 Å, and hollows of different stacking aren't told apart.", "search": "The learned potential PET-MAD began 18 scans and 40 guesses with the bonds half made, and refined the lowest, which it also tried at 24 other places. Another learned potential climbed from 32 copies of the lowest tops. DFT tried 4 of the lowest paths, and a lower one may exist. Moves between sites and conformers are taken to be faster than the step. One calculator jumped between all these structures, which is the likely cause of any warning on its trajectory's energy.", "known_errors": ["Against 15 barriers of small molecules on Ru, Rh, Ir and NiAl, derived from measurements (three are those of functionals that match molecular beams, one of them RPBE), the mean absolute error was 0.41 eV (46% of the mean size) in rev-vdW-DF2, 0.50 (55%) in r²SCAN+rVV10, 0.35 (39%) in optB88-vdW and 0.16 (18%) in RPBE. On average rev-vdW-DF2 put the 7 from the gas 0.56 eV (77%) too low, the 5 splittings on the surface 0.29 eV (31%) too low and the 3 recombinations 0.28 eV (22%) too high. In rev-vdW-DF2, 29 differences between them of over 0.2 eV (0.87 on average) were 58% off, and 86% had the right sign. So rev-vdW-DF2 missed our pass mark (0.2 eV and 25%, with differences under 50% off and 85% right in sign). RPBE met it. Trends between faces are barely tested. No measured case had a halogen, a precursor or a large ligand, or was on Mo or a silicide.", "In all 26 whole reactions that were checked against tabulated enthalpies (of metal halides, carbonyls and RuO₄), all four methods put the way from the gaseous precursor to the film too far uphill, by a mean 1.6 to 1.9 eV a molecule (47% to 57% of the mean size). Their spread doesn't show this error, and how it's shared among the steps is unknown.", "A random 162 steps were searched again on PET-MAD alone, about three times as hard and from another seed. In rev-vdW-DF2 its top was over 0.1 eV lower (about 14% of a typical barrier) in 24, and that much higher in 11. Only 10 of the lower ones were converged saddles that lead to the products, and those were at most 0.5 eV lower.", "As a test of the program alone, VASP made r²SCAN+rVV10 single points on the same structures for 1099 steps of smaller fragments without spin. Its barriers differed from our DFT code's by a mean 0.004 eV (0.6% of their mean size), and by at most 0.03."], "outcome": "The top is a saddle that was converged on DFT's forces, with a negative curvature along its mode. DFT relaxations from its two sides gave the structures before and after it. Those could stop at 0.05 eV/Å, so either may be a shelf and no true minimum.", "top_above_the_reactants_eV": {"rev-vdW-DF2": 0.5, "r²SCAN+rVV10": 0.72, "optB88-vdW": 0.42, "RPBE": 0.52, "range": "0.30 eV, 56% of their mean size (0.30 eV without RPBE)"}, "top_above_the_free_molecule_eV": {"rev-vdW-DF2": -1.56, "r²SCAN+rVV10": -1.51, "optB88-vdW": -1.7, "RPBE": -0.73, "range": "0.97 eV, 71% of their mean size (0.19 eV without RPBE)", "signs": "agree"}, "reaction_energy_eV": {"rev-vdW-DF2": 0.22, "r²SCAN+rVV10": 0.39, "optB88-vdW": 0.18, "RPBE": 0.19, "range": "0.21 eV, 86% of their mean size (0.21 eV without RPBE)", "signs": "agree"}, "rates": {"about": "By transition-state theory, at kT/h over the highest in free energy of the top and the two sides, with no tunnelling, diffusion or count of equivalent paths. Where two fragments meet, a constant is per site, and is to be multiplied by both coverages. The adsorbate's atoms vibrate harmonically on a rigid slab, with imaginary modes and those under 50 cm⁻¹ raised to that, which understates the entropy of what is loosely bound.", "°C": [200, 300, 400], "forward": {"rev-vdW-DF2_zero_point_change_to_the_top_eV": -0.02, "rev-vdW-DF2_prefactor_over_the_top_at_300_°C_per_s": "1.0e+13", "log10_rate_constant_per_s": {"rev-vdW-DF2": [7.9, 8.8, 9.4], "r²SCAN+rVV10": [5.5, 6.9, 7.8], "optB88-vdW": [8.7, 9.5, 10.0], "RPBE": [7.6, 8.6, 9.3], "range": [3.2, 2.6, 2.2], "range_without_RPBE": [3.2, 2.6, 2.2]}}, "backward": {"rev-vdW-DF2_zero_point_change_to_the_top_eV": 0.0, "rev-vdW-DF2_prefactor_over_the_top_at_300_°C_per_s": "2.2e+12", "log10_rate_constant_per_s": {"rev-vdW-DF2": [9.4, 9.9, 10.3], "r²SCAN+rVV10": [8.9, 9.5, 9.9], "optB88-vdW": [9.7, 10.2, 10.5], "RPBE": [8.9, 9.5, 9.9], "range": [0.8, 0.7, 0.6], "range_without_RPBE": [0.8, 0.7, 0.6]}}, "from_the_gas": {"about": "Of an ideal gas that is trapped at every collision, and then either leaves or takes this step, on 15 sites a nm².", "collisions_per_site_and_s_at_10_Pa": [7600.0, 6900.0, 6400.0], "log10_chance_per_collision": {"rev-vdW-DF2": [0.0, 0.0, 0.0], "r²SCAN+rVV10": [0.0, 0.0, 0.0], "optB88-vdW": [0.0, 0.0, 0.0], "RPBE": [0.0, 0.0, 0.0], "range": [0.0, 0.0, 0.0], "range_without_RPBE": [0.0, 0.0, 0.0]}}}, "in_rev-vdW-DF2": {"apart": {"Al(CH3)Cl2*": "Al to 2 Al and 1 Cu; Cl to 1 Al (×2)", "Al(CH3)Cl*": "Al to 2 Al and 1 Cu; Cl to 1 Al", "Cl*": "Cl to 1 Al"}, "along_the_path": {"before": {"eV_against_the_top_on_the_structures_mesh": -0.45, "parting_Al1–Cl6_Å": 2.34, "bonded": "Al to 1 Al; Cl to 1 Al (×2)"}, "top": {"eV_against_the_top_on_the_structures_mesh": 0.0, "parting_Al1–Cl6_Å": 3.48, "bonded": "Al to 1 Al; Cl to 1 Al (×2)"}, "after": {"eV_against_the_top_on_the_structures_mesh": -0.23, "parting_Al1–Cl6_Å": 4.64, "bonded": "Al to 2 Al and 1 Cu; Cl to 1 Al (×2)"}}, "at_the_top": {"bonds_to_the_slab_Å": {"Al1–Al(s)": [2.5], "Cl6–Al(s)": [2.21], "Cl7–Al(s)": [2.38]}, "own_bonds_Å": {"Al1–C2": 1.96, "C2–H3": 1.1, "C2–H4": 1.1, "C2–H5": 1.1, "Al1–Cl7": 2.3}, "bader_charge_e": -1.34, "bader_charges_e": {"Al1": 1.07, "C2": -0.73, "H3": 0.01, "H4": 0.01, "H5": 0.02, "Cl6": -0.84, "Cl7": -0.89}, "work_function_eV": {"clean": 4.09, "with_it": 4.45}, "largest_move_of_a_slab_atom_Å": 0.47, "wavenumbers_cm-1": "75i 60 65 73 76 84 94 117 182 226 268 331 613 633 662 1170 1394 1399 2932 3011 3019", "structure_Å": "Al1 0.00 0.00 2.30; C2 -0.22 -0.80 4.08; H3 -1.28 -1.02 4.27; H4 0.34 -1.74 4.15; H5 0.15 -0.12 4.86; Cl6 -1.50 3.14 2.35; Cl7 2.00 1.14 2.35; Al(s) -1.13 0.16 0.08; Al(s) -1.29 3.71 0.23; Al(s) 2.24 1.72 0.06"}}, "notes": ["No barrier was sought between the gas and its adsorbed state."], "run_times": ["a search for a fragment's poses with the learned potential PET-MAD (122 atoms): 517 s on 16 vCPUs (AMD EPYC).", "a search for a step's saddles with the learned potential PET-MAD (122 atoms): 2,020 s on 16 vCPUs (Intel Xeon).", "rev-vdW-DF2 search for a saddle and its ends in our DFT code, with the learned potential PET-MAD choosing the steps, 2 runs (122 atoms): 757 to 2,019 s each on 16 vCPUs (AMD EPYC, Intel Xeon).", "rev-vdW-DF2 relaxation of a slab in our DFT code (115 atoms): 109 s on 16 vCPUs (Intel Xeon).", "rev-vdW-DF2 single point on a slab in our DFT code, with a search for lower electronic states, 3 runs (115 to 122 atoms): 36 to 521 s each on 16 vCPUs (AMD EPYC).", "r²SCAN+rVV10 single point on a slab in our DFT code, with a search for lower electronic states, 2 runs (115 to 122 atoms): 228 to 484 s each on 16 vCPUs (AMD EPYC, Intel Xeon).", "optB88-vdW single point on a slab in our DFT code, with a search for lower electronic states, 2 runs (115 to 122 atoms): 72 to 135 s each on 16 vCPUs (AMD EPYC, Intel Xeon).", "RPBE single point on a slab in our DFT code, with a search for lower electronic states, 2 runs (115 to 122 atoms): 85 to 191 s each on 16 vCPUs (AMD EPYC, Intel Xeon).", "searches for saddles and their ends with a learned potential, and not DFT (122 atoms): 17 s on one shared H100.", "rev-vdW-DF2 force constants of an adsorbate by finite differences in our DFT code, 2 runs (122 atoms): 536 to 1,134 s each on 16 vCPUs (AMD EPYC, Intel Xeon)."]}